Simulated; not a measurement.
{"formula": "Hf3Zn11", "space_group": "Immm", "property": "relaxed structure and formation energy", "method": {"name": "r²SCAN", "program": "dft", "known_error": "On alloys and other crystals with few anions or none in our tests, it missed measured formation enthalpies by 0.05 eV per atom and volumes by 1.5% on average. Its competing phases and elements may have used any of our builds. Put on one zero, their energies agreed within 0.13 meV per atom in nine of ten, but about one magnetic run in fifty ended in another state."}, "notes": ["A learned potential took the relaxation's first steps, and DFT finished it. No distortion of lower symmetry was looked for, except any that an order of spins or orbitals brings, so the crystal may be unstable against one.", "The values with spin–orbit coupling rest on a further run, with no atom moved. All the others leave it out.", "The hull is built from a list of measured and predicted phases of these elements, in the same method. Most of those were relaxed by a learned potential and then loosely by DFT, which in a few left the potential's cell as it was.", "In our tests the cohesive energies of 22 transition metals missed by 0.4 eV per atom on average, and a compound carries its elements' errors in proportion.", "The states at the Fermi level are averaged over about 0.1 eV.", "A label such as Hf1 counts that element's sites, in the structure's order.", "The formation energy is relative to hcp Hf and hcp Zn.", "Our list of phases has no other structure of this formula, so none was compared."], "values": {"formation_energy_eV_per_atom": -0.209, "energy_above_hull_meV_per_atom": 14, "cohesive_energy_eV_per_atom": 2.73, "band_gap_eV": 0.0, "states_at_fermi_level_per_eV_per_atom": 0.41, "unenhanced_sommerfeld_coefficient_mJ_per_K2_per_mol_of_atoms": 0.96, "density_g_per_cm3": 9.61, "volume_Å3_per_atom": 15.49, "magnetic_order": "none", "formation_energy_with_spin_orbit_eV_per_atom": -0.207, "band_gap_with_spin_orbit_eV": 0.0, "states_at_fermi_level_with_spin_orbit_per_eV_per_atom": 0.41, "dimensions_of_bonding": 3, "is_polar": false, "nearest_neighbours_Å": {"Zn–Zn": 2.4, "Hf–Zn": 2.88}, "neighbours": {"Hf1": "12 Zn (8 at 2.95 and 4 at 3.06 Å) and 2 Hf at 3.42 Å", "Hf2": "16 Zn at 2.88 to 3.41 Å and 1 Hf at 3.42 Å", "Zn1": "8 Zn (4 at 2.59 and 4 at 2.60 Å) and 4 Hf at 3.18 Å", "Zn2": "8 Zn (2 at 2.48, 2 at 2.59 and 4 at 2.66 Å) and 2 Hf at 2.93 Å", "Zn3": "6 Zn at 2.45 to 2.66 Å and 4 Hf (2 at 2.94, 1 at 3.06 and 1 at 3.09 Å)", "Zn4": "5 Zn at 2.40 to 2.54 Å and 4 Hf (2 at 2.88 and 2 at 2.95 Å)"}, "lowest_mixture_of_other_formulas": [{"formula": "Hf6Zn23", "space_group": "Fm-3m", "share_of_atoms": 0.942, "formation_energy_eV_per_atom": -0.219, "structure_is_from": "Alexandria"}, {"formula": "HfZn2", "space_group": "Fd-3m", "share_of_atoms": 0.058, "formation_energy_eV_per_atom": -0.288, "structure_is_from": "the Materials Project"}], "energy_above_that_mixture_meV_per_atom": 14}, "structure": {"cell": {"a": 4.064, "b": 9.088, "c": 11.744}, "sites": [["Hf", "2a", 0, 0, 0], ["Hf", "4i", 0, 0, 0.2915], ["Zn", "2d", 0.5, 0, 0.5], ["Zn", "4h", 0, 0.177, 0.5], ["Zn", "8l", 0, 0.2813, 0.143], ["Zn", "8l", 0, 0.368, 0.3491]], "relaxed_in": "r²SCAN", "before_relaxation": {"source": "a calculated one from the Alexandria database", "space_group": "Immm", "cell": {"a": 4.138, "b": 9.215, "c": 11.776}, "sites": [["Hf", "2a", 0, 0, 0], ["Hf", "4i", 0, 0, 0.288], ["Zn", "2d", 0.5, 0, 0.5], ["Zn", "4h", 0, 0.1706, 0.5], ["Zn", "8l", 0, 0.282, 0.1438], ["Zn", "8l", 0, 0.368, 0.3523]]}}, "notes_on_the_results": {"notes": ["The relaxed crystal is itself among the listed phases, one from Alexandria.", "No lower state came from starting with parallel or opposed spins."]}, "run_times": {"relaxation_and_ground_state": ["The learned potential PET-MAD, first guess at the structure, which DFT may not use (14 atoms): 15 s on 4 vCPUs (Intel Xeon).", "r²SCAN single point, 8 runs: from 8 s (14 atoms, 192 k-points, light settings) to 80 s (28 atoms, 80 k-points, spin-polarised, light settings) on 4 vCPUs, summing to 3.4 min.", "r²SCAN single point (14 atoms, 432 k-points): 13 s on 16 vCPUs (AMD EPYC).", "r²SCAN single point, 2 runs (28 atoms, spin-polarised, light settings): 4 s (80 k-points) and 4 s (96 k-points) on one H100 GPU.", "r²SCAN relaxation (14 atoms, 192 k-points, 6 steps): 10 s on 16 vCPUs (AMD EPYC).", "r²SCAN relaxation (14 atoms, 432 k-points, 4 steps): 84 s on 4 vCPUs (Intel Xeon Platinum 8488C).", "r²SCAN single point with band energies (14 atoms, 288 k-points, bands at 193 k-points): 91 s on 4 vCPUs (Intel Xeon Platinum 8124M).", "r²SCAN single point with density of states (14 atoms, 135 k-points, 1,080-point k-mesh for the density of states): 25 s on 4 vCPUs (Intel Xeon 6975P-C).", "r²SCAN+SOC single point with density of states (14 atoms, 135 k-points, 1,080-point k-mesh for the density of states): 5 s on one H100 GPU.", "Together these used 34 vCPU-minutes and 12 s of an H100."]}}